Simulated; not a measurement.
{"formula": "Ca3BiTe", "space_group": "Cmce", "property": "spin–orbit splittings at the band edges", "method": {"name": "r²SCAN with spin–orbit coupling", "program": "dft", "known_error": "In our tests on 11 semiconductors with no atom heavier than tellurium, r²SCAN's split-off energies were typically 5% under the measured ones (in Carrier and Wei, arXiv:cond-mat/0403409), while its gaps are usually too narrow, and its spin splittings have had only one test against measurement (Sakano et al., arXiv:1205.3005)."}, "notes": ["The bands, and so the gap, were made self-consistent with spin–orbit coupling, with no atom moved.", "The crystal has an inversion, which with time reversal keeps every level twofold, so no band's spins are split.", "Coordinates of k are in the reciprocal axes of the conventional cell.", "The remaining notes are on the crystal's structure and ground state.", "Without spin–orbit coupling, the gap in r²SCAN+rVV10 of a compound of Pb, Bi or Po can be far wider than the real one, as it is in PbTe and Bi₂Te₃."], "structure": {"cell": {"a": 13.375, "b": 11.396, "c": 8.55}, "sites": [["Ca", "8f", 0, 0.0767, 0.2186], ["Ca", "16g", 0.1506, 0.1507, 0.5862], ["Bi", "8e", 0.25, 0.0992, 0.25], ["Te", "8f", 0, 0.182, 0.883]], "relaxed_in": "r²SCAN+rVV10", "starting_structure": "a calculated one from the Alexandria database"}, "values": {"r²SCAN_gap_without_the_coupling_eV": 0.36, "r²SCAN_gap_with_the_coupling_eV": 0.35, "valence_top_at": "Γ", "conduction_bottom_at": "near k = (1, 0, 0.46)", "valence_spin_splitting_meV": 0, "valence_spin_splitting_coefficient_α_eV_Å": 0, "conduction_spin_splitting_meV": 0, "conduction_spin_splitting_coefficient_α_eV_Å": 0}, "ground_state": {"method": "r²SCAN+rVV10", "program": "dft", "energy_above_hull_meV_per_atom": 83, "magnetic_order": "none"}, "notes_on_the_results": {"notes": ["Without the coupling, neither edge is a threefold level that lies clear of the other bands, so no split-off energy is given."]}, "run_times": {"this_property": ["r²SCAN single point (20 atoms, 3×3×3 k-mesh): 27 s on 4 vCPUs (AMD EPYC).", "r²SCAN single point (20 atoms, 72 k-points): 11 s on 16 vCPUs (AMD EPYC).", "r²SCAN single point with band energies, 2 runs (20 atoms, 36 k-points): 13 s (bands at 15 k-points) and 27 s (bands at 56 k-points) on 16 vCPUs (AMD EPYC).", "r²SCAN+SOC single point with band energies (20 atoms, 24 k-points, with a search for the band edges over many further k-points): 33 s on 16 vCPUs (AMD EPYC).", "Together these used 24 vCPU-minutes."]}}